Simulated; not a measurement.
{"formula": "CdPtF6", "space_group": "R-3", "property": "phonon spectrum", "method": {"name": "harmonic phonons by finite displacements in r²SCAN", "program": "The DFT code for the forces and phonopy 4.13 for the interpolation, with our own scripts for the force constants and sums", "known_error": "In our tests of r²SCAN on insulators without moments, the highest optical frequency at Γ, without any longitudinal shift, was typically 1.3% from the measured one (91 crystals) and the entropy at 298 K 1.2% (62), with nine in ten within about 6 and 4%, but one soft polar mode was 30% too low."}, "notes": ["The force constants are from frozen waves at 4 distinct wavevectors, on a superlattice that is at least 10 Å across.", "The LO–TO splitting is from Born charges and ε∞ found by perturbation theory with r²SCAN.", "The optical frequencies at Γ are without the shift of the longitudinal modes.", "The sums over the modes are given whether or not the crystal survives to each temperature, and leave out anharmonicity and thermal expansion.", "An instability between the calculated wavevectors could be missed, as could a weak one to a uniform strain.", "The Debye temperature is that of a Debye spectrum with the same mean frequency, and can lie far from the usual one, which rests on the sound waves.", "The dispersion's lines are in the reciprocal axes of the conventional cell, and run from Γ up to the wave that doubles the primitive cell. A point with * is interpolated, which is least sure for the lowest branches, and can make a real mode imaginary. At ζ = 0 the longitudinal modes have their shift for that direction.", "Wavevectors q are in the reciprocal axes of the conventional cell.", "The values leave out spin–orbit coupling.", "The remaining notes are on the crystal's structure and ground state.", "In our tests on compounds of Rh, Ir, Pd, Pt or Au with oxygen or a halogen, the gap in r²SCAN was typically 30 to 50% narrower than HSE06's, which may itself be too wide.", "With spin–orbit coupling a gap in r²SCAN is usually too narrow, so it needn't be nearer the real one than the gap without."], "values": {"has_imaginary_modes": false, "highest_frequency_cm-1": 638, "optical_frequencies_at_gamma_cm-1": [119, 119, 132, 132, 136, 192, 216, 216, 238, 242, 242, 253, 314, 324, 324, 559, 559, 565, 579, 579, 613], "highest_longitudinal_frequency_at_gamma_cm-1": 636, "frequencies_at_zone_boundary_cm-1": {"q = (0, 1/2, 1)": [38, 45, 55, 82, 102, 133, 136, 143, 152, 207, 230, 241, 246, 262, 264, 304, 323, 331, 564, 566, 579, 580, 598, 608], "q = (1/2, 0, 1/2)": [56, 63, 74, 78, 83, 96, 116, 138, 184, 219, 239, 242, 259, 266, 283, 285, 304, 326, 549, 552, 589, 590, 609, 620], "q = (0, 0, 3/2)": [62, 62, 72, 72, 91, 104, 125, 125, 179, 228, 228, 255, 263, 263, 274, 305, 305, 309, 547, 547, 590, 590, 609, 638]}, "dispersion_cm-1": {"(ζ, 0, 0)": {"ζ = 0": [0, 0, 0, 119, 119, 132, 136, 152, 192, 216, 216, 238, 242, 242, 253, 314, 324, 334, 559, 565, 579, 579, 613, 624], "ζ = 3/8*": [34, 54, 68, 81, 93, 110, 130, 137, 181, 221, 231, 238, 250, 263, 273, 294, 319, 325, 551, 556, 585, 587, 611, 619], "ζ = 3/4*": [42, 60, 72, 79, 94, 109, 125, 141, 173, 222, 231, 243, 256, 263, 270, 304, 306, 326, 549, 565, 570, 592, 606, 628], "ζ = 9/8*": [41, 55, 70, 84, 92, 119, 129, 131, 180, 223, 228, 251, 254, 257, 266, 308, 314, 317, 550, 553, 585, 586, 609, 635], "ζ = 3/2": [38, 45, 55, 82, 102, 133, 136, 143, 152, 207, 230, 241, 246, 262, 264, 304, 323, 331, 564, 566, 579, 580, 598, 608]}, "(ζ, ζ, 0)": {"ζ = 0": [0, 0, 0, 119, 119, 132, 136, 152, 192, 216, 216, 238, 242, 242, 253, 314, 324, 334, 559, 565, 579, 579, 613, 624], "ζ = 1/6*": [22, 46, 59, 87, 99, 120, 137, 140, 183, 220, 226, 235, 247, 259, 268, 300, 323, 326, 551, 561, 579, 588, 613, 620], "ζ = 1/4*": [35, 63, 66, 79, 91, 103, 132, 139, 176, 223, 226, 237, 255, 269, 273, 289, 319, 325, 549, 563, 578, 589, 611, 617], "ζ = 1/3*": [45, 51, 54, 93, 96, 105, 126, 140, 169, 219, 232, 237, 259, 265, 269, 293, 322, 324, 552, 565, 577, 587, 606, 612], "ζ = 1/2": [38, 45, 55, 82, 102, 133, 136, 143, 152, 207, 230, 241, 246, 262, 264, 304, 323, 331, 564, 566, 579, 580, 598, 608]}, "(0, 0, ζ)": {"ζ = 0": [0, 0, 0, 119, 119, 132, 132, 162, 192, 216, 216, 238, 242, 242, 255, 321, 324, 324, 559, 559, 579, 579, 613, 636], "ζ = 3/8*": [20, 20, 28, 110, 110, 134, 134, 154, 192, 217, 217, 244, 245, 245, 255, 320, 322, 322, 556, 556, 582, 582, 612, 636], "ζ = 3/4*": [39, 39, 54, 95, 95, 132, 132, 136, 188, 221, 221, 252, 252, 254, 257, 316, 316, 317, 551, 551, 586, 586, 610, 637], "ζ = 9/8*": [54, 54, 77, 80, 80, 117, 127, 127, 182, 226, 226, 255, 259, 259, 269, 309, 309, 312, 548, 548, 589, 589, 609, 638], "ζ = 3/2": [62, 62, 72, 72, 91, 104, 125, 125, 179, 228, 228, 255, 263, 263, 274, 305, 305, 309, 547, 547, 590, 590, 609, 638]}}, "density_of_states": {"bin_width_cm-1": 40, "percent_of_modes": [3, 10, 11, 9, 4, 11, 14, 7, 5, 0, 0, 0, 0, 5, 11, 8]}, "mean_frequency_cm-1": 284, "mean_frequency_by_element_cm-1": {"Cd": 129, "Pt": 195, "F": 324}, "debye_temperature_of_the_mean_frequency_K": 544, "widest_gap_cm-1": 213, "branch_groups": [{"branches": 9, "range_cm-1": [0, 192], "kinetic_energy_percent": {"F": 50, "Cd": 28, "Pt": 22}}, {"branches": 9, "range_cm-1": [207, 334], "kinetic_energy_percent": {"F": 89}}, {"branches": 6, "range_cm-1": [547, 638], "kinetic_energy_percent": {"F": 91}}], "zero_point_energy_meV_per_atom": 52.8, "vibrational_free_energy_meV_per_atom": {"50 K": 52, "100 K": 49, "200 K": 34, "298 K": 11, "600 K": -99, "1000 K": -302}, "vibrational_entropy_J_per_K_mol_atoms": {"50 K": 3.5, "100 K": 9.1, "200 K": 19.0, "298 K": 26.6, "600 K": 42.3, "1000 K": 54.6}, "isochoric_heat_capacity_J_per_K_mol_atoms": {"50 K": 5.4, "100 K": 11.0, "200 K": 17.5, "298 K": 20.6, "600 K": 23.6, "1000 K": 24.5}, "isochoric_specific_heat_at_298_K_J_per_g_K": 0.392, "mean_on_site_force_constant_N_per_m": {"Cd": 154, "Pt": 850, "F": 157}, "rms_displacement_along_one_axis_at_298_K_Å": {"Cd": 0.127, "Pt": 0.111, "F": 0.151}, "rms_displacement_along_one_axis_at_0_K_Å": {"Cd": 0.042, "Pt": 0.033, "F": 0.067}, "rms_displacement_by_axis_at_298_K_Å": {"Cd": {"c": 0.115, "perpendicular to c": 0.133}, "Pt": {"c": 0.101, "perpendicular to c": 0.115}, "F": {"c": 0.154, "perpendicular to c": 0.15}}}, "structure": {"cell": {"a": 5.105, "c": 14.668}, "sites": [["Cd", "3a", 0, 0, 0], ["Pt", "3b", 0, 0, 0.5], ["F", "18f", -0.0114, 0.3019, 0.578]], "relaxed_in": "r²SCAN", "starting_structure": "a measured one from the Crystallography Open Database"}, "ground_state": {"method": "r²SCAN", "program": "dft", "energy_above_hull_meV_per_atom": 0, "magnetic_order": "none"}, "notes_on_the_results": {"notes": ["The zone's boundary is listed only where a wave doubles the cell. The softest mode there has 46% of its kinetic energy on Pt, 30% on Cd and 24% on F, and moves the atoms mostly perpendicular to c."]}, "run_times": {"this_property": ["r²SCAN single point, 11 runs (8 atoms, 200 k-points): 9 to 20 s each on 4 vCPUs (AMD EPYC), summing to 3.1 min.", "r²SCAN single point, 32 runs (16 atoms, 100 k-points): 10 to 17 s each on 16 vCPUs (AMD EPYC), summing to 6.7 min.", "r²SCAN DFPT permittivity and Born charges with their ground state (8 atoms, 162 k-points, further k-points of its own for the field's response): 9 s on 16 vCPUs (AMD EPYC).", "phonopy, phonon spectrum and thermal properties from given force constants (8 atoms): 4 s on 4 vCPUs (AMD EPYC).", "phonopy, phonon density of states from given force constants (8 atoms): 2 s on 4 vCPUs (AMD EPYC).", "phonopy, phonon dispersion from given force constants (8 atoms): 2 s on 4 vCPUs (AMD EPYC).", "Together these used 2.0 vCPU-hours."]}}